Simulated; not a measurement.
{"formula": "Cs4Au2Te", "space_group": "I-42d", "property": "Bader charges", "method": {"name": "r²SCAN, with Bader's analysis of the density", "program": "our DFT code", "known_error": "In our tests on over 100 crystals, our DFT code's and VASP's mean charges of an element differed by 0.01 e in the median, and by about 0.3 e at most, in perchlorates, where our DFT code's match a calculation with all the electrons."}, "notes": ["A Bader charge is not an oxidation state: in a salt it's usually smaller, and in an alloy it also counts how the atoms share the space.", "Our own script averages the atoms' charges, and gives any maximum of the density on a bond between two like atoms of a non-metal or metalloid to those atoms.", "The values leave out spin–orbit coupling.", "The remaining notes are on the crystal's structure and ground state.", "In an intermetallic compound, boride, carbide or silicide of a transition metal, the gap in r²SCAN can be too wide as well as too narrow.", "With spin–orbit coupling a gap in r²SCAN is usually too narrow, so it needn't be nearer the real one than the gap without."], "values": {"mean_charges_e": {"Cs": 0.76, "Au": -0.81, "Te": -1.41}, "mean_basin_volumes_Å3": {"Cs": 40.8, "Au": 51.4, "Te": 63.3}}, "structure": {"cell": {"a": 10.996, "c": 11.013}, "sites": [["Cs", "16e", 0.0755, 0.1728, 0.2985], ["Au", "8d", 0.3788, 0.25, 0.125], ["Te", "4a", 0, 0, 0]], "relaxed_in": "r²SCAN", "starting_structure": "a calculated one from the Alexandria database"}, "ground_state": {"method": "r²SCAN", "program": "our DFT code", "energy_above_hull_meV_per_atom": 26, "magnetic_order": "none"}, "run_times": {"this_property": ["Our DFT code, r²SCAN single point with Bader charges (14 atoms, 4×4×4 k-mesh): 39 s on 4 vCPUs (Intel Xeon)."]}}